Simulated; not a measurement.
{"formula": "Rb2BiPuS4", "space_group": "P2/m", "property": "electric field gradients and quadrupole couplings", "method": {"name": "r²SCAN+rVV10", "program": "dft", "known_error": "In our tests on 74 crystals, none a known magnet or with a U, 83 quadrupole couplings lay typically 10% from the measured ones, but small ones can be far off, and in four salts with nearly degenerate d orbitals Fe's Mössbauer splittings were mostly 1.6 to 3 times too large."}, "notes": ["The gradients are for atoms at rest. Vzz is the tensor's principal value of largest size. A coupling is the size of eQVzz/h, for the isotope's tabulated quadrupole moment Q (Stone, IAEA, INDC(NDS)-0833, 2021, and for Bi arXiv:2503.19488). A site's number counts its element's sites in the structure's order. The gradients are calculated with harder PAW data than usual, which can change the gradients at elements other than Bi by about a tenth.", "Spin–orbit coupling is left out, which can move the gradients at and beside Bi and Pu. In our tests it moved some heavy elements' by next to nothing, and Bi's in Bi₂Se₃ by over half.", "The gradients are those of the magnetic state, whose order, uneven filling of the orbitals or slight distortion can give a site a gradient or an asymmetry that the structure's symmetry forbids. Where it makes a site's atoms differ, the largest is given. An NQR line leaves out the hyperfine field of that order, which would split it.", "The remaining notes are on the crystal's structure and ground state.", "A partly filled 5f shell has several states in r²SCAN, and a calculation can end in one that is up to 0.1 eV per atom above the lowest, with another gap and another ranking of the magnetic orders.", "r²SCAN puts the filled 5f levels of plutonium too high and the empty ones too low, so the real gap may be much wider than r²SCAN's.", "The ground state's two gaps alone don't show whether spin–orbit coupling has inverted the bands.", "With spin–orbit coupling a gap in r²SCAN+rVV10 is usually too narrow, unless the bands are inverted, so it needn't be nearer the real one than the gap without.", "r²SCAN+rVV10 can choose the wrong magnetic order, or give one to a crystal that really has none."], "caution": "The crystal's structure or ground state is in some doubt; see the notes after the results.", "structure": {"cell": {"a": 7.19, "b": 4.166, "c": 7.957, "beta": 107.49}, "sites": [["Rb", "1a", 0, 0, 0], ["Rb", "1e", 0.5, 0.5, 0], ["Bi", "1f", 0, 0.5, 0.5], ["Pu", "1g", 0.5, 0, 0.5], ["S", "2m", 0.2366, 0, 0.7004], ["S", "2n", 0.2709, 0.5, 0.3023]], "relaxed_in": "r²SCAN+rVV10", "starting_structure": "a calculated one from the Alexandria database"}, "values": {"sites": {"Rb1": {"Vzz_1e21_V_per_m2": -5.77, "asymmetry": 0.03, "isotope": "87Rb", "quadrupole_coupling_size_MHz": 18.6, "highest_NQR_line_MHz": 9.31}, "Rb2": {"Vzz_1e21_V_per_m2": -5.41, "asymmetry": 0.01, "isotope": "87Rb", "quadrupole_coupling_size_MHz": 17.5, "highest_NQR_line_MHz": 8.73}, "Bi": {"Vzz_1e21_V_per_m2": 5.39, "asymmetry": 0.78, "Vzz_axis": "at 45° to its shortest bond (to S)", "isotope": "209Bi", "quadrupole_coupling_size_MHz": 55.0, "highest_NQR_line_MHz": 8.7}, "Pu": {"Vzz_1e21_V_per_m2": null}, "S1": {"Vzz_1e21_V_per_m2": -5.53, "asymmetry": 0.26, "isotope": "33S", "quadrupole_coupling_size_MHz": 9.27, "highest_NQR_line_MHz": 4.69}, "S2": {"Vzz_1e21_V_per_m2": 5.99, "asymmetry": 0.2, "isotope": "33S", "quadrupole_coupling_size_MHz": 10.1, "highest_NQR_line_MHz": 5.06}}}, "ground_state": {"method": "r²SCAN+rVV10", "program": "dft", "energy_above_hull_meV_per_atom": 0, "magnetic_order": "antiferromagnetic"}, "notes_on_the_results": {"notes": ["In 10²¹ V/m², Vzz comes out as +14.2 (asymmetry 0.35) at Pu. That isn't given as a value, since the f shell may be partly filled, and this calculation can't be relied on for which of its orbitals are filled.", "By Löwdin's projections, Bi's p orbital along the axis of Vzz holds 0.67 electrons, and the two across it 0.72 each on average. These counts move charge from anions to cations, so they compare only between sites with like neighbours, and to about 0.03 electron. In our tests an imbalance of under 0.2 electron followed the gradient poorly.", "The remaining notes are on the crystal's structure and ground state.", "The ground state's moments on plutonium are the spins alone, without the orbital moments that spin–orbit coupling brings. The real moments on plutonium, and their order, may be quite different, or they may vanish."]}, "run_times": {"this_property": ["r²SCAN+rVV10 single point with electric field gradients (16 atoms, 105 k-points, spin-polarised, 800 eV cutoff): 6.5 min on 16 vCPUs (Intel Xeon).", "r²SCAN+rVV10 single point (16 atoms, 105 k-points, spin-polarised): 72 s on 16 vCPUs (Intel Xeon).", "Together these used 2.1 vCPU-hours."]}}